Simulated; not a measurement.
{"formula": "Mg2Sn3O8", "space_group": "P6_3mc", "property": "large polarons", "method": {"name": "r²SCAN, by Fröhlich's model and Feynman's solution of it, from the band masses, the Born charges and the vibrations at Γ", "program": "dft", "known_error": "In our tests on six simple semiconductors and halides, the electrons' coupling lay within 20% of the value that follows from measurements in five (listed by Devreese, arXiv:cond-mat/0004497) and was half of it in CuCl (whose measured phonon we took from memory), and holes, edges of d or f bands and compounds of Pb, Bi or Po weren't tested."}, "notes": ["Spin–orbit coupling is left out. Where an edge is made of the levels of Sn, other than s levels, it can change that carrier's mass severalfold, and the other values change with the mass.", "Masses are in electron masses, at the polar phonons' energy from each band edge, and α is the Fröhlich coupling. The model leaves out short-range forces, which can trap a carrier whatever its α.", "The remaining notes are on the crystal's structure and ground state.", "The gap in r²SCAN is typically 20 to 30% too narrow, by our tests."], "caution": "The crystal's structure or ground state is in some doubt; see the notes after the results.", "values": {"electron_frohlich_coupling": 1.34, "electron_polaron_binding_meV": 99, "electron_polaron_mass_m_e": 0.4, "hole_frohlich_coupling": 5.2, "hole_polaron_binding_meV": 415, "hole_polaron_mass_m_e": null, "mean_longitudinal_polar_phonon_meV": 73}, "structure": {"cell": {"a": 6.245, "c": 9.33}, "sites": [["Mg", "2b", "1/3", "2/3", 0], ["Mg", "2b", "1/3", "2/3", 0.3733], ["Sn", "6c", 0.1644, 0.8356, 0.6597], ["O", "2a", 0, 0, 0.0455], ["O", "2b", "1/3", "2/3", 0.7798], ["O", "6c", 0.1692, 0.8308, 0.2618], ["O", "6c", 0.4817, 0.5183, 0.5326]], "relaxed_in": "r²SCAN", "starting_structure": "a calculated one from the Materials Project"}, "ground_state": {"method": "r²SCAN", "program": "dft", "energy_above_hull_meV_per_atom": 67, "magnetic_order": "none"}, "notes_on_the_results": {"notes": ["ε∞ is 3.51 and ε₀ is 9.01, and 1/ε∞ − 1/ε₀, as a mean over directions, is 0.174. The longitudinal polar modes that screen most lie between 43 and 85 meV.", "Electrons, at Γ: the conductivity mass is 0.31, and α uses ⟨√m⟩² = 0.31. Summed over the polar modes, α is 1.34, and with a mean phonon of 73 meV the length √(ħ/2mω) is 13.0 Å. The polaron is bound by 99.4 meV, and its mass is 0.40.", "Holes, at Γ: the conductivity mass is 6.1, and α uses ⟨√m⟩² = 4.9, over 2 bands. Summed over the polar modes, α is 5.20, and with a mean phonon of 74 meV the length √(ħ/2mω) is 3.3 Å. The polaron is bound by 415 meV, and its mass is 33. With the band's anisotropy, the coupling adds to the polaron's mass, to first order, as α = 6.30 would in a round band. The bands' mixing, which is left out, would make the polaron heavier. By direction and band, the masses run from about 1.8 to 10 or more, so one mass stands for them only roughly. The polaron's mass counts as no value, since at so strong a coupling it rises steeply with any error in α, and the carrier may trap itself. Many carriers would lie further from the edge than the band was followed, so the conductivity mass and the polaron's mass are rough.", "Each band within 0.12 eV of an edge is calculated out to 0.4 Å⁻¹ from it, and interpolated smoothly between the calculated directions. The conductivity mass is from the carriers' mean squared speed in those bands, by Boltzmann's weights. Their kT is set to two fifths of the phonons' energy, so that a parabolic band's current would be carried at that energy.", "For the coupling and the range of masses, a band is taken as a parabola in each direction, which understates α and the polaron's mass where it flattens further out. Where it doesn't reach the phonons' energy, the parabola is fitted where it comes nearest to that, and is rough. In the coupling, a split-off band counts by its Boltzmann factor at 300 K, or is left out if it's over 0.04 eV away and flat in some direction. A polaron's mass is the conductivity mass times the factor that Feynman's whole solution gives for the ellipsoid that best fits its band.", "The remaining notes are on the crystal's structure and ground state.", "Learned potentials relaxed some other structures of this formula and put them higher, and DFT didn't calculate them, so one may still be lower."]}, "run_times": {"this_property": ["r²SCAN DFPT Γ-point phonons, permittivity and Born charges with their ground state (26 atoms, 75 k-points, further k-points of its own for the field's response): 1.7 min on 16 vCPUs (AMD EPYC).", "r²SCAN single point with band energies (26 atoms, 48 k-points, bands at 42 k-points): 14 s on 16 vCPUs (AMD EPYC).", "Together these used 31 vCPU-minutes."]}}